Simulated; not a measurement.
{"formula": "Li3TaO4", "space_group": "C2/c", "property": "point defect", "of": {"defect": "Mn on Li's site", "site": ["Li", "8f", 0.1809, 0.3767, 0.3637]}, "method": {"name": "r²SCAN supercell at one k-point, searched from several starting structures in PBEsol, corrected for its size, and set against HSE06's band edges", "program": "VASP 6.6.1, with our DFT code for the band edges and the permittivity, and pydefect 0.10.1 for the correction", "known_error": "Twenty-nine levels of Ti to Cu, nearly all in tetrahedral semiconductors, were 0.2 eV from measured ones on average, but both in gaps of over 3.5 eV were 0.8 too high; formation energies were 0.5 eV off for Schottky and Frenkel pairs, nearly all in halides, and a like calculation of neutral oxygen vacancies was 0.8 eV off."}, "notes": ["The remaining notes are on the crystal's structure and ground state.", "In a wide-gap oxide of Ti, V, Nb, Ta, Mo or W, the gap in r²SCAN is typically 0 to 15% below the measured edge of absorption, by our tests."], "values": {"host_band_gap_eV": 6.21, "stable_charges": [3, 2, 1, 0, -1, -3, -4], "transition_levels": [{"charges": "+3/+2", "above_valence_band_eV": 2.19, "below_conduction_band_eV": 4.02}, {"charges": "+2/+1", "above_valence_band_eV": 2.98, "below_conduction_band_eV": 3.23}, {"charges": "+1/0", "above_valence_band_eV": 5.0, "below_conduction_band_eV": 1.21}, {"charges": "0/-1", "above_valence_band_eV": 5.53, "below_conduction_band_eV": 0.69}, {"charges": "-1/-3", "above_valence_band_eV": 5.78, "below_conduction_band_eV": 0.43}, {"charges": "-3/-4", "above_valence_band_eV": 5.85, "below_conduction_band_eV": 0.36}], "formation_energy_with_fermi_level_at_valence_band_top_eV": {"+3": -8.62, "+2": -6.43, "+1": -3.45, "0": 1.55, "-1": 7.08, "-2": 13.01, "-3": 18.64, "-4": null}, "formation_energy_with_fermi_level_in_mid_gap_eV": -0.34, "growth_for_these_energies": {"favours_the_defect": "most", "chemical_potentials_from_elements_at_0_K_eV": {"Mn": 0.0, "Li": -1.55}, "in_equilibrium_with": ["elemental Mn", "solid LiMnTaO₄ (structure by analogy)"]}, "unpaired_electrons": {"+3": 3, "+2": 4, "+1": 5, "0": 4, "-1": 3, "-3": 1, "-4": 2}, "capture_of_a_carrier": {"charge_before": 2, "captures": "electron", "zero_phonon_line_eV": 3.23, "relaxation_energy_eV": 1.72, "mean_phonon_energy_meV": 65, "huang_rhys_factor": 26.3, "classical_barrier_to_nonradiative_capture_eV": 0.33, "emission_peak_if_radiative_eV": 1.51, "emission_width_at_300_K_eV": 0.85}}, "structure": {"cell": {"a": 8.478, "b": 8.494, "c": 9.28, "beta": 117.06}, "sites": [["Li", "8f", 0.0413, 0.1023, 0.1251], ["Li", "8f", 0.1809, 0.3767, 0.3637], ["Li", "8f", 0.1869, 0.1186, 0.8862], ["Ta", "8f", 0.0796, 0.3583, 0.6248], ["O", "8f", 0.0578, 0.3904, 0.1126], ["O", "8f", 0.0606, 0.1372, 0.6179], ["O", "8f", 0.1657, 0.3762, 0.8625], ["O", "8f", 0.1956, 0.1249, 0.3678]], "relaxed_in": "r²SCAN", "starting_structure": "a measured one from the Crystallography Open Database"}, "ground_state": {"method": "r²SCAN", "program": "our DFT code", "energy_above_hull_meV_per_atom": 0, "magnetic_order": "none"}, "notes_on_the_results": {"notes": ["Charges from +4 to −4 were calculated, in a supercell of 128 atoms whose images lie 9.3 Å apart. There, at one mean-value k-point, away from Γ, VASP relaxed 54 defect structures with PBEsol, and then, with r²SCAN, the best at each charge that the defect held. A relaxation stops, often at its first step in the second functional, once it is predicted to gain under 4 meV more in the first or 8 meV in the second, and that gain is counted. One that runs out of steps may have up to 50 meV left. The size correction (after Kumagai and Oba) uses a static permittivity of 14 to 21 by axis. Of the two sites on which it settled, it is on the one that is lowest at a charge of +4, by 0.17 eV in PBEsol. Its other charges were started only there, and on another site its levels may differ.", "Aligned by the mean electrostatic potential, HSE06's valence-band top lies 0.76 eV below r²SCAN's, and its conduction-band bottom 0.32 eV above r²SCAN's, whose gap is 5.13 eV with the supercell's settings. These values leave out spin–orbit coupling, which narrows the ground state's gap by 0.05 eV. Unless it is said below, a deep level stays put while those edges move, so its depth changes by that edge's shift.", "The level (−1/−3) takes more than one electron at once (negative U), and there the charge −2 lies 0.15 eV higher.", "At a charge of +3, with three unpaired electrons and 96% of the atoms' spin on one Mn, it has 6 O at 1.90 to 1.96 Å, where Li had 6 O at 2.08 to 2.22 Å. At a charge of +2, with four unpaired electrons and 95% of the atoms' spin on one Mn, it has 6 O at 1.93 to 2.21 Å, where Li had 6 O at 2.08 to 2.22 Å. At a charge of +1, with five unpaired electrons and 93% of the atoms' spin on one Mn, it has 6 O at 2.10 to 2.18 Å, where Li had 6 O at 2.08 to 2.22 Å. At a charge of 0, with four unpaired electrons and 87% of the atoms' spin on one Mn, it has 6 O at 2.08 to 2.37 Å, where Li had 6 O at 2.08 to 2.22 Å, and lies 0.3 Å off the site. At a charge of −1, with three unpaired electrons and 80% of the atoms' spin on one Mn, it has 6 O at 2.07 to 2.39 Å, where Li had 6 O at 2.08 to 2.22 Å, and lies 0.3 Å off the site.", "At a charge of +2 the defect can capture an electron from the conduction-band bottom, which frees 3.23 eV. The atoms then move, by 2.5 amu^½ Å in mass-weighted distance, and give 1.72 eV to phonons, so the emission peaks at 1.51 eV. Of that relaxation, 0.39 eV is the correction for the cell's size, mostly for the ions' polarisation beyond it. The motion and its forces are only those within the cell. By the forces that set off that motion, the phonons' mean energy is 65 meV, and so the Huang–Rhys factor is 26. That makes the band 0.79 eV wide at half its height in the cold, and 0.85 eV at 300 K. The two states' parabolas cross 0.33 eV up, which is the classical barrier to capture without light. Any error in HSE06's gap passes into these energies. Stiff modes rule the phonons' mean energy, so the Huang–Rhys factor is a lower bound. This isn't the light of a transition within Mn's own d or f shells, which wasn't calculated. The electron is taken from its band's edge, though by this method it first traps itself in this crystal, by 1.01 eV, which would lower the zero-phonon line by as much. In our tests in GaN, this method's emission peaks were 0.15 to 0.9 eV too low.", "At a charge of +2 at least one starting structure didn't settle, or rearranged the whole cell, and is left out. It didn't settle on every site, so a lower one may have been missed. Where Mn has a partly filled d or f shell, its levels are less sure, since r²SCAN misplaces such a shell.", "O₂ is taken as no richer than at 1000 K and 1 bar, and all else is at 0 K. Elemental Mn is taken as antiferromagnetic, body-centred cubic δ-Mn. That came out below α-Mn, the real form at room temperature, in the collinear magnetic orders that we calculated. With the Fermi level less than 3.45 eV above the valence-band top, or near enough to the conduction-band bottom, its energy may be below zero, and if so it would form until it had pushed the Fermi level back.", "By this method, the last electron at a charge of −1, −3 and −4 is bound hardly more deeply, if at all, than one that traps itself in the perfect crystal, which gains 1.01 eV with its self-interaction avoided. So it may belong or pass to the host, and those charges may not be stable. Its structure at a charge of −3 and −4 isn't described here, and may differ by bonds that are broken or made. Only the nearest neighbours are listed, so longer bonds may be left out. In such a compound of Ta, HSE06's gap may be too wide as well as too narrow, and the levels' depths err with it. The edges' error also passes into the formation energies of charged states, and of those with a shallow or localised carrier.", "At one or more charges, the potentials at the distant atoms, on which the correction for the supercell's size is aligned, disagree among themselves. So that correction is unusually uncertain there, and the values that it's likeliest to spoil aren't given."]}, "run_times": {"this_property": ["Our DFT code, r²SCAN single point (32 atoms, 32 k-points): 11 s on 4 vCPUs (AMD EPYC).", "Our DFT code, HSE06 single point with band energies (32 atoms, 18 k-points, bands at 3 k-points): 64 s on 16 vCPUs (AMD EPYC).", "Our DFT code, r²SCAN single point with band energies (32 atoms, 72 k-points, bands at 4 k-points): 7 s on 16 vCPUs (AMD EPYC).", "Our DFT code, r²SCAN DFPT Γ-point phonons, permittivity and Born charges with their ground state (32 atoms, 32 k-points, further k-points of its own for the field's response): 52 s on 16 vCPUs (AMD EPYC).", "pydefect, finite-size charge corrections, 58 runs: 2 to 4 s each on 4 vCPUs, summing to 2.5 min.", "Its runs, timed or not, include those on the perfect crystal, and any on an element, but not those behind its hull of competing phases."]}}